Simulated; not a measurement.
{"formula": "Na3Np2NbN6", "space_group": "P-1", "property": "refractive index and optical absorption", "method": {"name": "r²SCAN by independent particles, moved to HSE06's gap, without excitons, local fields, phonons or spin–orbit coupling", "program": "dft", "known_error": "We have no test on magnets, and in our tests on 54 other crystals with direct gaps over 1.2 eV, it missed the refractive index measured below the gap by 3% on average."}, "notes": ["In a magnet one shift for all transitions is crude, and those within an ion's own shell, which colour many such crystals, are missing. With Np, spin–orbit coupling could lower the edge by anything from almost nothing to about 1.2 eV, and no value from this spectrum is corrected for that. If p, d or f levels of Np form a band edge, spin–orbit coupling mixes them, which can brighten a weak or forbidden transition, though not one that parity forbids, and can shrink the spread between polarisations. r²SCAN misplaces the f levels of Np, so the transitions from or to them are unreliable.", "Spin–orbit coupling, which is left out, splits a partly filled f shell, and may change the gap and this spectrum markedly.", "The onsets share the error of HSE06's gap. We have no test on such magnets, and in our tests on four magnetic dioxides of actinides HSE06 missed the measured gap by 0.3 eV on average.", "The remaining notes are on the crystal's structure and ground state.", "A partly filled 5f shell has several states in r²SCAN, and a calculation can end in one that is up to 0.1 eV per atom above the lowest, with another gap and another ranking of the magnetic orders. An order of the 5f electrons can distort a crystal far more here than it really does: in our tests it strained a cubic one by 3.5%.", "The ground state's moments on neptunium are the spins alone, without the orbital moments that spin–orbit coupling brings. The real moments on neptunium, and their order, may be quite different, or they may vanish.", "r²SCAN puts the filled 5f levels of neptunium too high and the empty ones too low, so the real gap may be much wider than r²SCAN's.", "With spin–orbit coupling a gap in r²SCAN is usually too narrow, so it needn't be nearer the real one than the gap without.", "r²SCAN can choose the wrong magnetic order, or give one to a crystal that really has none."], "caution": "Some of these results are doubtful; see the notes after them.", "structure": {"cell": {"a": 5.848, "b": 6.82, "c": 9.009, "alpha": 77.61, "beta": 78.4, "gamma": 72.49}, "sites": [["Na", "2i", 0.2402, 0.4214, 0.078], ["Na", "2i", 0.2498, 0.7432, 0.7543], ["Na", "2i", 0.2558, 0.0849, 0.4143], ["Np", "2i", 0.2468, 0.5854, 0.4152], ["Np", "2i", 0.2539, 0.9198, 0.0811], ["Nb", "2i", 0.2533, 0.2398, 0.739], ["N", "2i", 0.0029, 0.1202, 0.6848], ["N", "2i", 0.0251, 0.5282, 0.6587], ["N", "2i", 0.0318, 0.2019, 0.9826], ["N", "2i", 0.47, 0.2788, 0.5324], ["N", "2i", 0.479, 0.6381, 0.1783], ["N", "2i", 0.4789, 0.9545, 0.85]], "relaxed_in": "r²SCAN", "starting_structure": "a calculated one from the Alexandria database"}, "values": {"refractive_index_at_long_wavelengths": 3.34, "electronic_permittivity": 11.2, "refractive_index_at_589_nm": 2.82, "refractive_index_at_589_nm_by_polarisation": {"at 33° from c": 2.38, "at 32° from b": 2.79, "at 35° from a": 3.23}, "birefringence_at_long_wavelengths": 1.583, "birefringence_at_589_nm": 0.851, "abbe_number": null, "onset_of_direct_absorption_at_1_per_μm_eV": 1.03, "onset_above_band_gap_eV": 0.03, "onset_of_direct_absorption_at_10_per_μm_eV": 1.06, "direct_absorption_at_589_nm_per_μm": 8.2, "efficiency_of_an_ideal_solar_cell_0.5_μm_thick_by_direct_absorption_percent": 30.5}, "ground_state": {"method": "r²SCAN", "program": "dft", "energy_above_hull_meV_per_atom": 9, "magnetic_order": "antiferromagnetic"}, "notes_on_the_results": {"notes": ["Every transition is moved up by 0.48 eV, which makes the least direct gap 1.03 eV, as in HSE06. The band gap in HSE06 is 1.00 eV, and without phonons nothing is absorbed between the two.", "The transition across r²SCAN's least direct gap is weak: its Kane energy 2|p|²/m is 0.10 eV, as a mean over polarisations. The first transition at that point whose mean Kane energy is 1 eV or more lies 2.77 eV higher. But absorption is strong just above that gap, so the transition across the least direct gap doesn't describe the edge.", "Some polarisation reaches 1 per μm at 1.03 eV, and at 1.68 eV all of them do, a spread of 0.65 eV. The first polarisation lies at 41° from c and the last at 33° from b, 88° apart.", "Up to 8 eV, the mean ε₂, smoothed by 0.1 eV, has peaks of 14 at 1.2 eV and 7.7 at 4.0 eV.", "Light of 589 nm lies above the direct gap, so the index there is the real part of a complex one, which we haven't tested and which can change fast with the wavelength. The mean index rises by 0.6294 from 656 to 486 nm, for an Abbe number of 2.9, which doesn't count, since the crystal absorbs at or near those wavelengths.", "Sunlight (AM1.5G) offers 48.1 mA/cm² above the band gap of 1.00 eV, of which a film 500 nm thick on a mirror, with no reflection at its front, absorbs 46.5. With only the radiative loss of a perfect absorber with that gap, a film's efficiency would be 30.5%.", "The remaining notes are on the crystal's structure and ground state.", "The crystal's relaxation began in space group C2/m with 12 atoms in the primitive cell, and didn't keep that symmetry.", "Against the structure on which the magnetic orders were first compared, the lowest one's relaxation strains the crystal by up to 1.8% and shifts atoms by up to 0.13 Å.", "The ground state's band edges weren't searched for again with spin–orbit coupling, so its gap with that may be too wide."]}, "run_times": {"this_property": ["HSE06 single point with band energies, 2 runs (48 atoms, 12 k-points, bands at 7 k-points, spin-polarised): 42 to 46 min each on 32 vCPUs (Intel Xeon).", "PBEsol+U single point (48 atoms, 4 k-points, spin-polarised): 5.1 min on 16 vCPUs (AMD EPYC).", "PBEsol+U single point (48 atoms, 4 k-points, spin-polarised): 72 s on 4 vCPUs (Intel Xeon).", "PBEsol+U search for the lowest filling of the orbitals (48 atoms, 4 k-points, spin-polarised, light settings): 9.0 min on 4 vCPUs (Intel Xeon).", "r²SCAN single point with independent-particle optics, with its SCF unconverged, 2 runs (48 atoms, 192 k-points, spin-polarised): 32 min (1 k-point for the optics, 177 empty bands) and 43 min (258 empty bands) on 32 vCPUs (Intel Xeon).", "r²SCAN single point with independent-particle optics, 2 runs (48 atoms, 192 k-points, spin-polarised): 43 min (1 k-point for the optics, 177 empty bands) and 2.3 h (258 empty bands, k·p interpolation between the k-points) on 32 vCPUs (Intel Xeon).", "Together these used 186 vCPU-hours."]}}